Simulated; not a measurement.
{"material": "amorphous SiO₂/largely crystalline HfO₂ with an oxide layer of 75% Ge and 25% Dy", "family": "dipole layers between amorphous silica and largely crystalline hafnia", "design": {"dopant": "Dy", "codopant": "Ge", "share": 75}, "added_cations_1e14_per_cm2": {"Dy": 1.81, "Ge": 5.44}, "method": "Learned potentials made this structure. NEP89 quenched the two films, and PET-MAD relaxed them, and then, with every mass set to 25 u, melted the middle of the stack at 5000 K, held it at 3200 K for 4.5 ps, cooled it to 1400 K in 9 ps and then to 100 K, and relaxed it. r²SCAN in our DFT code at 500 eV (PAW, Γ point, dipole correction) then relaxed it for up to 12 steps, towards 0.12 eV/Å. Atoms tagged 0 stayed where the potentials put them, and those tagged 2 moved as one body. The undoped stacks' and crystalline oxides' values were calculated beforehand in our DFT code, with the same PAW files. A threshold shift is the vacuum step of a blank, which is the same stack with a layer of HfO₂, less this stack's. The learned potential is poor for open 4f shells, so it melted Y in place of Dy, and only the DFT relaxation tells the two apart. There Dy is trivalent, with its 4f electrons held in the core, so their levels are left out of the gap.", "check_against_measurements": "This method missed its check: for six elements, differences between mean shifts were 0.32 V off, where 0.25 was allowed and predicting no change gives 0.44. That supports a large change's direction, and not its size. The other quantities are unchecked. Measured with Dy alone, in other stacks: about −0.25 V from a 1 nm cap, of which an unknown share reached the interface (Van Elshocht et al., Journal of Vacuum Science and Technology B 27, 209, 2009). No measured shift was compared for Ge.", "limits": "There is no silicon channel, gate metal or fixed charge, and the layer was put at the interface by hand. The potentials have no explicit long-range electrostatics. PET-MAD's energies favour large dipoles more than r²SCAN's do, so it probably exaggerates differences between layers. The slab's free faces can set its gap. The melt's height is fixed by an assumed volume for each oxide, which the added thickness mostly repeats.", "note": "This is one small glass. Its step scatters from glass to glass by 0.6 to 1.2 V, depending on the layer, so only the mean of many is a prediction. A state's shares are as our DFT code divides it among the atoms, and another division would give other shares.", "caution": "Some of these results are doubtful; see the notes after them.", "zero_of_the_shifts": "The blank only adds HfO₂ to HfO₂, which should shift nothing, yet its vacuum step lies 0.26 ± 0.05 V from that of the stack with no layer, for an unknown cause. So the zero of these shifts is unsure by about that much, and those from the blank were mostly more negative than the measured ones. This layer's mean shift is negative from the blank and positive from the stack with no layer, so the calculation doesn't show which way it moves a threshold.", "threshold_shift_of_all_cells_V": {"mean": -0.14, "standard_error": 0.072, "cells": 127, "mean_from_the_stack_with_no_layer": 0.128}, "r2SCAN": {"vacuum_step_hafnia_less_silica_eV": -1.393, "slab_gap_eV": 4.237, "highest_filled_state_shares": {"O": 0.95, "Si": 0.0, "Hf": 0.05, "Ge": 0.0, "Dy": 0.0}, "lowest_empty_state_shares": {"O": 0.62, "Si": 0.03, "Hf": 0.09, "Ge": 0.24, "Dy": 0.02}, "threshold_shift_V": -0.224, "largest_force_left_eV_per_angstrom": 0.117, "dopants": {"Dy": {"effective_coordination_number": 4.81, "oxygen_bond_angstrom": 2.244, "share_of_its_oxygens_on_Si": 0.6, "share_of_its_oxygens_on_Hf": 0.3}, "Ge": {"effective_coordination_number": 4.06, "oxygen_bond_angstrom": 1.762, "share_of_its_oxygens_on_Si": 0.35, "share_of_its_oxygens_on_Hf": 0.3}}, "Si_O_Si_bridges": 40, "oxygens_on_one_Si": 16, "O_O_bonds": 0}, "structure_from_the_learned_potentials": {"cell_angstrom": [10.5, 10.5, 29.0], "elements": "O O O O Si O Si O O O O O Si O O Si Si Si O Si Si O O O Si O Si O O Si O O O Si O O O O O Si Si O O Si O O O O O Si Si O O O O O O Si Si O Si O O O Si Si O O Si O O Si O O Hf Hf O O O O O O O O O Hf Hf O Hf O Hf Hf Hf Hf O O Hf O Hf O O O O O O O O Hf Hf O Hf Hf Hf O O O Hf O O O O O O Hf O Hf O O O O O O Hf Hf O O O Hf O O O O Hf Hf O Ge O O O Ge O O O O Dy O Ge O O Ge O O O Dy Ge Ge O", "tags": "10110000110111101011100100001110110111110001000101110100000011100101001011211212112221121211122221221211121222221122222121121111121221211112221211111111111111111111111", "positions_angstrom": [[5.5, 7.019, 9.702], [8.443, 6.073, 7.678], [6.604, 3.28, 10.727], [5.072, 10.444, 11.81], [9.724, 2.888, 8.16], [2.887, 0.908, 7.864], [4.263, 3.494, 6.832], [10.034, 6.24, 5.668], [0.949, 9.34, 9.864], [2.676, 9.436, 11.869], [4.219, 4.968, 6.165], [10.106, 6.517, 10.121], [3.692, 1.672, 9.062], [3.986, 4.044, 11.291], [3.453, 0.112, 14.083], [7.697, 0.242, 5.689], [2.975, 5.281, 11.669], [8.454, 5.959, 6.045], [7.362, 0.934, 11.131], [4.218, 3.531, 16.759], [5.54, 3.833, 11.846], [3.634, 6.554, 8.027], [2.22, 6.694, 5.862], [9.051, 2.802, 11.83], [1.938, 1.7, 6.778], [7.77, 4.581, 5.455], [6.352, 8.117, 5.949], [4.83, 7.526, 5.805], [7.795, 5.392, 9.972], [6.004, 0.292, 10.548], [5.544, 4.37, 16.146], [3.028, 2.708, 6.076], [8.921, 8.829, 8.883], [9.116, 5.656, 9.101], [8.655, 2.882, 6.972], [8.879, 2.154, 9.368], [4.766, 8.455, 13.408], [3.146, 6.525, 10.644], [3.302, 5.683, 13.206], [7.974, 2.362, 10.716], [7.491, 9.409, 8.332], [9.236, 10.458, 5.246], [0.541, 7.594, 7.763], [2.452, 9.808, 10.306], [6.641, 9.567, 5.217], [3.904, 3.24, 8.424], [10.012, 4.357, 8.794], [6.552, 9.609, 9.619], [6.643, 8.289, 7.532], [3.935, 7.269, 9.446], [6.249, 5.85, 16.545], [3.497, 8.848, 9.458], [7.672, 0.173, 7.324], [0.42, 7.465, 12.502], [0.144, 10.117, 7.531], [0.609, 8.67, 5.362], [5.844, 3.1, 6.661], [0.024, 8.908, 8.611], [0.727, 7.261, 6.163], [7.322, 1.73, 5.137], [0.141, 6.137, 11.612], [5.588, 2.94, 13.162], [2.762, 0.935, 10.241], [1.306, 0.767, 5.606], [0.179, 10.134, 5.9], [3.994, 9.733, 12.781], [0.671, 2.4, 7.578], [9.461, 5.433, 12.526], [3.73, 6.478, 6.429], [7.495, 7.1, 5.403], [5.185, 1.248, 9.501], [7.357, 3.101, 6.044], [7.974, 7.492, 19.028], [10.001, 3.774, 18.29], [7.423, 7.135, 23.435], [0.98, 3.619, 19.712], [3.157, 6.732, 16.294], [8.571, 1.886, 23.863], [5.92, 6.658, 15.151], [8.897, 3.637, 22.05], [4.892, 5.433, 20.276], [10.275, 8.837, 20.202], [3.32, 5.382, 23.86], [0.923, 3.633, 21.857], [0.884, 8.885, 23.815], [1.281, 0.132, 19.747], [9.027, 1.768, 18.453], [8.572, 8.884, 23.863], [5.825, 3.624, 19.709], [6.172, 3.638, 21.85], [3.966, 6.985, 14.469], [4.694, 0.135, 16.111], [1.139, 7.245, 19.755], [7.423, 3.635, 23.436], [3.326, 8.889, 23.859], [6.13, 8.887, 23.804], [4.762, 8.888, 22.329], [0.476, 6.267, 15.232], [10.014, 8.886, 22.341], [3.326, 1.886, 23.859], [1.211, 1.112, 15.42], [3.642, 3.635, 22.042], [8.425, 9.569, 16.668], [1.863, 5.409, 18.832], [2.245, 8.88, 19.542], [3.647, 7.136, 22.05], [4.627, 2.106, 16.042], [4.762, 1.887, 22.329], [7.426, 0.134, 23.436], [0.882, 1.887, 23.817], [10.014, 1.886, 22.342], [2.176, 3.634, 23.44], [6.124, 0.208, 19.645], [10.486, 0.166, 18.231], [8.895, 7.139, 22.044], [6.126, 5.386, 23.807], [2.176, 7.135, 23.44], [6.173, 7.134, 21.848], [0.925, 7.138, 21.856], [7.838, 5.624, 16.772], [3.646, 0.138, 22.043], [4.42, 3.565, 18.321], [7.498, 7.584, 11.788], [2.181, 0.135, 23.441], [0.016, 3.136, 14.206], [6.086, 6.979, 19.668], [7.175, 2.347, 18.842], [10.108, 1.977, 20.21], [5.037, 1.804, 20.283], [0.878, 5.39, 23.808], [6.442, 0.149, 15.023], [8.568, 5.388, 23.859], [4.76, 5.385, 22.331], [1.708, 5.646, 16.765], [6.13, 1.888, 23.803], [2.744, 4.019, 16.323], [10.214, 5.497, 20.248], [8.908, 5.612, 18.537], [5.376, 8.851, 20.143], [8.899, 0.135, 22.05], [0.924, 0.134, 21.86], [6.174, 0.135, 21.85], [9.18, 8.992, 18.361], [10.01, 5.389, 22.335], [7.898, 4.194, 14.172], [9.283, 3.811, 13.202], [5.557, 6.581, 17.783], [8.873, 0.782, 14.192], [7.32, 5.072, 19.549], [10.105, 1.678, 15.128], [2.049, 1.97, 19.443], [8.077, 10.468, 19.253], [5.436, 10.416, 17.841], [6.047, 5.403, 12.12], [7.623, 6.528, 13.641], [0.275, 9.269, 14.936], [0.636, 7.688, 14.232], [1.354, 5.04, 11.587], [10.453, 7.15, 18.052], [6.704, 6.476, 10.795], [8.969, 2.052, 16.432], [2.344, 8.237, 14.277], [2.949, 9.777, 16.49], [6.675, 2.538, 14.894], [8.088, 9.871, 14.991], [1.934, 10.0, 15.086], [8.373, 8.364, 14.255]]}, "structure_after_r2SCAN": {"cell_angstrom": [10.5, 10.5, 29.0], "elements": "O O O O Si O Si O O O O O Si O O Si Si Si O Si Si O O O Si O Si O O Si O O O Si O O O O O Si Si O O Si O O O O O Si Si O O O O O O Si Si O Si O O O Si Si O O Si O O Si O O Hf Hf O O O O O O O O O Hf Hf O Hf O Hf Hf Hf Hf O O Hf O Hf O O O O O O O O Hf Hf O Hf Hf Hf O O O Hf O O O O O O Hf O Hf O O O O O O Hf Hf O O O Hf O O O O Hf Hf O Ge O O O Ge O O O O Dy O Ge O O Ge O O O Dy Ge Ge O", "tags": "10110000110111101011100100001110110111110001000101110100000011100101001011211212112221121211122221221211121222221122222121121111121221211112221211111111111111111111111", "positions_angstrom": [[5.52, 7.031, 9.681], [8.443, 6.073, 7.678], [6.616, 3.322, 10.682], [5.095, 10.505, 11.791], [9.724, 2.888, 8.16], [2.887, 0.908, 7.864], [4.263, 3.494, 6.832], [10.034, 6.24, 5.668], [0.966, 9.343, 9.856], [2.713, 9.459, 11.866], [4.219, 4.968, 6.165], [10.162, 6.53, 10.106], [3.701, 1.674, 9.053], [4.028, 4.074, 11.3], [3.512, 0.18, 14.052], [7.697, 0.242, 5.689], [3.016, 5.306, 11.677], [8.454, 5.959, 6.045], [7.378, 0.984, 11.134], [4.329, 3.627, 16.757], [5.588, 3.882, 11.83], [3.634, 6.554, 8.027], [2.22, 6.694, 5.862], [9.048, 2.896, 11.818], [1.938, 1.7, 6.778], [7.77, 4.581, 5.455], [6.352, 8.117, 5.949], [4.83, 7.526, 5.805], [7.839, 5.433, 9.99], [6.03, 0.331, 10.535], [5.649, 4.458, 16.134], [3.028, 2.708, 6.076], [8.921, 8.817, 8.878], [9.146, 5.675, 9.096], [8.655, 2.882, 6.972], [8.898, 2.158, 9.374], [4.836, 8.499, 13.368], [3.174, 6.547, 10.648], [3.357, 5.731, 13.204], [7.987, 2.408, 10.708], [7.491, 9.409, 8.332], [9.236, 10.458, 5.246], [0.541, 7.594, 7.763], [2.47, 9.815, 10.303], [6.641, 9.567, 5.217], [3.904, 3.24, 8.424], [10.012, 4.357, 8.794], [6.576, 9.633, 9.626], [6.643, 8.289, 7.532], [3.952, 7.28, 9.438], [6.358, 5.934, 16.544], [3.515, 8.859, 9.45], [7.672, 0.173, 7.324], [0.552, 7.492, 12.466], [0.144, 10.117, 7.531], [0.609, 8.67, 5.362], [5.844, 3.1, 6.661], [0.024, 8.908, 8.611], [0.727, 7.261, 6.163], [7.322, 1.73, 5.137], [0.21, 6.164, 11.598], [5.682, 2.996, 13.148], [2.778, 0.946, 10.235], [1.306, 0.767, 5.606], [0.179, 10.134, 5.9], [4.039, 9.776, 12.765], [0.671, 2.4, 7.578], [9.518, 5.512, 12.531], [3.73, 6.478, 6.429], [7.495, 7.1, 5.403], [5.202, 1.259, 9.471], [7.357, 3.101, 6.044], [8.066, 7.618, 19.036], [10.111, 3.898, 18.324], [7.544, 7.263, 23.457], [1.092, 3.755, 19.732], [3.296, 6.792, 16.292], [8.692, 2.013, 23.885], [6.025, 6.74, 15.146], [9.018, 3.764, 22.072], [4.994, 5.557, 20.294], [10.368, 8.966, 20.22], [3.442, 5.509, 23.883], [1.044, 3.76, 21.88], [1.005, 9.012, 23.838], [1.367, 0.271, 19.766], [9.136, 1.897, 18.482], [8.693, 9.011, 23.886], [5.936, 3.751, 19.729], [6.292, 3.765, 21.873], [4.065, 7.032, 14.446], [4.752, 0.23, 16.138], [1.239, 7.38, 19.775], [7.544, 3.763, 23.459], [3.448, 9.016, 23.882], [6.251, 9.014, 23.827], [4.884, 9.015, 22.352], [0.595, 6.384, 15.244], [10.135, 9.014, 22.363], [3.447, 2.014, 23.881], [1.276, 1.208, 15.396], [3.763, 3.763, 22.064], [8.556, 9.651, 16.646], [1.975, 5.551, 18.85], [2.329, 9.019, 19.56], [3.768, 7.264, 22.072], [4.719, 2.2, 16.034], [4.883, 2.015, 22.352], [7.547, 0.262, 23.459], [1.003, 2.015, 23.84], [10.135, 2.014, 22.364], [2.297, 3.762, 23.462], [6.218, 0.332, 19.667], [10.575, 0.288, 18.252], [9.016, 7.266, 22.067], [6.247, 5.514, 23.829], [2.297, 7.263, 23.463], [6.294, 7.262, 21.871], [1.046, 7.266, 21.878], [7.942, 5.707, 16.798], [3.767, 0.266, 22.065], [4.558, 3.66, 18.317], [7.516, 7.656, 11.752], [2.302, 0.263, 23.464], [0.068, 3.22, 14.17], [6.186, 7.098, 19.68], [7.292, 2.487, 18.87], [10.227, 2.098, 20.234], [5.152, 1.936, 20.308], [0.999, 5.518, 23.831], [6.491, 0.197, 15.053], [8.689, 5.516, 23.882], [4.881, 5.513, 22.354], [1.825, 5.753, 16.779], [6.251, 2.016, 23.826], [2.844, 4.108, 16.345], [10.328, 5.627, 20.269], [9.006, 5.737, 18.566], [5.477, 8.977, 20.161], [9.02, 0.263, 22.073], [1.046, 0.262, 21.883], [6.295, 0.262, 21.872], [9.282, 9.109, 18.373], [10.131, 5.516, 22.358], [7.95, 4.288, 14.191], [9.311, 3.891, 13.195], [5.677, 6.667, 17.792], [8.863, 0.942, 14.246], [7.432, 5.215, 19.602], [10.174, 1.787, 15.133], [2.147, 2.101, 19.452], [8.157, 10.586, 19.237], [5.486, 10.568, 17.869], [6.095, 5.45, 12.102], [7.682, 6.631, 13.61], [0.37, 9.387, 14.775], [0.761, 7.763, 14.19], [1.399, 5.041, 11.586], [10.546, 7.279, 18.072], [6.735, 6.524, 10.775], [9.107, 2.18, 16.478], [2.46, 8.295, 14.307], [2.988, 9.9, 16.485], [6.751, 2.596, 14.887], [8.145, 9.958, 14.989], [2.011, 10.107, 15.047], [8.442, 8.472, 14.214]]}, "notes_on_the_results": {"known_limit": "Where our DFT code holds a lanthanide's 4f shell in the core, it uses pslibrary's PAW files with an added f projector. That projector was set by agreement with VASP, so a repeat in VASP isn't wholly independent. "}, "run_times": ["melt and quench of 2 cells with the learned potential PET-MAD, 64 runs (167 atoms): 2,056 to 4,812 s each on 4 vCPUs (AMD EPYC, Intel Xeon).", "r²SCAN relaxation in our DFT code, 127 runs (167 atoms): 103 to 2,742 s each on 16 vCPUs (AMD EPYC, Intel Xeon).", "HSE06 single point in our DFT code, 4 runs (167 atoms): 572 to 2,752 s each on 16 vCPUs (AMD EPYC, Intel Xeon)."]}